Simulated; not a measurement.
{"formula": "Sc2Te", "space_group": "Immm", "property": "a calculation that gave no result", "of": {"calculation": "magnetocrystalline anisotropy", "settings": {"functional": "r2SCAN", "self-consistent": false}}, "method": {"name": "magnetocrystalline anisotropy, for the crystal as relaxed in r²SCAN", "program": "dft"}, "notes": ["The remaining notes are on the crystal's structure and ground state.", "r²SCAN can give a metal moments that are too large, or that the real one lacks, and can choose the wrong order."], "caution": "The crystal's structure or ground state is in some doubt; see the notes after the results.", "structure": {"cell": {"a": 3.748, "b": 5.947, "c": 13.01}, "sites": [["Sc", "4g", 0, 0.2584, 0], ["Sc", "4i", 0, 0, 0.3203], ["Te", "4j", 0.5, 0, 0.1439]], "relaxed_in": "r²SCAN", "starting_structure": "a calculated one from the Alexandria database"}, "ground_state": {"method": "r²SCAN", "program": "dft", "energy_above_hull_meV_per_atom": 54, "magnetic_order": "antiferromagnetic"}, "notes_on_the_results": {"notes": ["The anisotropy is not settled, since the spins' response to spin–orbit coupling could not be solved.", "The remaining notes are on the crystal's structure and ground state.", "The crystal's relaxation began in space group C2/m with 6 atoms in the primitive cell, and ended within 0.03 Å of the higher symmetry of space group Immm.", "The crystal lies 54 meV per atom above another structure of this formula, one from the Materials Project in space group Pnma."]}, "run_times": {"this_calculation": ["r²SCAN single point with force-theorem magnetic anisotropy, stopped by an error (12 atoms, 144 k-points, spin-polarised): 77 s on 16 vCPUs (AMD EPYC)."]}}